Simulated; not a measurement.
{"formula": "Ba3SbN", "space_group": "P6_3/mmc", "property": "surface energy and band edges", "of": {"face": "(1 0 -1 0)", "termination": "Sb, with Ba at 0.08 Å beneath it as cut"}, "method": {"name": "r²SCAN+rVV10 on a slab, with HSE06 for the band edges that are marked so", "program": "dft", "known_error": "In our tests on ten faces, ionisation energies were on average 0.4 eV off in HSE06 and 0.8 in r²SCAN, and up to 1.1 and 1.7 too low (MgO), and seven faces' affinities 0.3 and 0.4 eV off on average, and up to 0.9 and 1.2; the surface energy is untested."}, "notes": ["The cut breaks 16.0 Ba–Sb (3.77 to 4.01 Å) bonds per nm², for the two new faces together.", "The slab is bare and stoichiometric. A learned potential (PET-OMat) chose its cut and starting positions, from which r²SCAN+rVV10 relaxed it, with its middle held. A reconstruction may have been missed.", "The values leave out spin–orbit coupling.", "The remaining notes are on the crystal's structure and ground state.", "Without spin–orbit coupling, a narrow gap in r²SCAN+rVV10 of a compound of Sb, Te, Hg or Tl can be too wide as well as too narrow."], "caution": "The crystal's structure or ground state is in some doubt; see the notes after the results.", "structure": {"cell": {"a": 7.529, "c": 6.627}, "sites": [["Ba", "6h", 0.8396, 0.6792, 0.25], ["Sb", "2c", "1/3", "2/3", 0.25], ["N", "2a", 0, 0, 0]], "relaxed_in": "r²SCAN+rVV10", "starting_structure": "a calculated one from the Materials Project", "slab": {"atoms": 30, "thickness_A": 19.6, "surface_cell": {"a": 6.63, "b": 7.53, "gamma": 90.0}}}, "values": {"surface_energy_J_per_m2": 0.56, "ionisation_energy_eV": 3.27, "electron_affinity_eV": 2.21, "ionisation_energy_hse06_eV": 3.37, "electron_affinity_hse06_eV": 1.94, "gap_at_face_eV": 1.05, "tensile_surface_stress_averaged_over_directions_N_per_m": 0.2, "outer_atoms_move_out_from_slab_middle_A": {"Sb": -0.33}}, "ground_state": {"method": "r²SCAN+rVV10", "program": "dft", "energy_above_hull_meV_per_atom": 0, "magnetic_order": "none"}, "notes_on_the_results": {"notes": ["The remaining notes are on the crystal's structure and ground state.", "Learned potentials relaxed some other structures of this formula and put them higher, and DFT didn't calculate them, so one may still be lower."]}, "run_times": {"this_property": ["The learned potential PET-OMat, first guess at the structure, which DFT may not use (10 atoms): 13 s on 4 vCPUs (Intel Xeon).", "The learned potential PET-OMat, screening and relaxations of candidate slabs, 3 runs (at most 128 atoms): from 40 s (1 face) to 4.1 min (12 faces) on 16 vCPUs (Intel Xeon), summing to 6.0 min.", "r²SCAN+rVV10 relaxation in a fixed cell, 6 runs (cell with vacuum): from 14 s (20 atoms, 9 k-points, 5 steps) to 3.1 min (100 atoms, 6 k-points, 7 steps) on 16 vCPUs (AMD EPYC), summing to 6.2 min.", "r²SCAN+rVV10 single point, 12 runs: from 10 s (30 atoms, 6 k-points, cell with vacuum) to 3.8 min (50 atoms, 48 k-points, cell with vacuum) on 16 vCPUs (AMD EPYC), summing to 9.8 min.", "r²SCAN+rVV10 single point, 4 runs: from 9 s (10 atoms, 135 k-points) to 21 s (10 atoms, 120 k-points) on 4 vCPUs (AMD EPYC), summing to 59 s.", "r²SCAN+rVV10 single point with band energies, 3 runs (cell with vacuum): from 37 s (30 atoms, 20 k-points, bands at 16 k-points) to 4.4 min (100 atoms, 6 k-points, bands at 14 k-points) on 16 vCPUs (AMD EPYC), summing to 6.0 min.", "r²SCAN+rVV10 single point with band energies, 2 runs (10 atoms, bands at 1 k-point): 10 s (4×4×4 k-mesh) and 10 s (36 k-points) on 4 vCPUs (AMD EPYC).", "HSE06 single point with band energies (10 atoms, 4×4×4 k-mesh, bands at 2 k-points): 32 s on 16 vCPUs (AMD EPYC).", "HSE06 single point, 3 runs (cell with vacuum): from 31 s (20 atoms, 9 k-points) to 4.5 min (60 atoms, 4 k-points) on 16 vCPUs (AMD EPYC), summing to 6.3 min.", "Together these used 9.4 vCPU-hours.", "These runs were for 4 cuts of its faces together."]}}